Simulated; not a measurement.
{"formula": "Ta2Rh2GaSb", "space_group": "I-42d", "property": "electronic permittivity and Born charges", "method": {"name": "HSE06 perturbation theory, with the ions held, on the structure from r²SCAN", "program": "dft", "known_error": "In our tests of HSE06 on 19 crystals without moments, the electronic permittivity was typically 2% from the measured one, and at worst 35% too low."}, "notes": ["The indices and the reflectance, at normal incidence, hold well below the gap and above the vibrations, and the polarisability is by Clausius and Mossotti's relation. A single permittivity is a mean over directions, and the single index and the reflectance follow from the mean electronic permittivity. The principal indices are listed lowest first, and the birefringence is their spread.", "Tensors have x along a and y in the plane of a and b, and a Born tensor is that of the atom at its site's listed position, with a row for each direction of the field.", "The structure's stability wasn't tested in HSE06.", "The values leave out spin–orbit coupling.", "The remaining notes are on the crystal's structure and ground state.", "In an intermetallic compound, boride, carbide or silicide of a transition metal, the gap in r²SCAN can be too wide as well as too narrow."], "caution": "Some of these results are doubtful; see the notes after them.", "values": {"electronic_permittivity": 17.1, "refractive_index": 4.14, "principal_refractive_indices": [4.134, 4.136, 4.136], "birefringence": 0.002, "reflectance_below_the_gap": 0.373, "electronic_polarisability_Å3_per_formula_unit": 22.3, "electronic_permittivity_tensor": [[17.1, 0, 0], [0, 17.1, 0], [0, 0, 17.1]], "born_charges_e": [{"site": "Ta", "mean": 4.15, "tensor": [[4.4, 0.38, 0], [0.44, 3.93, 0], [0, 0, 4.12]]}, {"site": "Rh", "mean": -5.6, "tensor": [[-5.62, 0, 0], [0, -5.6, -0.01], [0, -0.35, -5.58]]}, {"site": "Ga", "mean": 1.27, "tensor": [[1.31, 0.11, 0], [-0.11, 1.31, 0], [0, 0, 1.18]]}, {"site": "Sb", "mean": 1.64, "tensor": [[1.59, -0.17, 0], [0.17, 1.59, 0], [0, 0, 1.75]]}]}, "structure": {"cell": {"a": 6.063, "c": 12.086}, "sites": [["Ta", "8c", 0, 0, 0.244], ["Rh", "8d", 0.2476, 0.25, 0.125], ["Ga", "4a", 0, 0, 0], ["Sb", "4b", 0, 0, 0.5]], "relaxed_in": "r²SCAN", "starting_structure": "a calculated one from the Open Quantum Materials Database"}, "ground_state": {"method": "r²SCAN", "program": "dft", "energy_above_hull_meV_per_atom": 21, "magnetic_order": "none"}, "notes_on_the_results": {"notes": ["Those differ slightly, which adds to the error of any difference between the runs, and can by itself fail a check.", "The field's first k-mesh was too coarse, so HSE06's response is from a finer one.", "Where the gap without exact exchange is narrow or closed, as it is here, HSE06's electronic permittivity can be far off."]}, "run_times": {"this_property": ["HSE06 single point (12 atoms, 36 k-points): 43 s on 16 vCPUs (Intel Xeon).", "HSE06 DFPT permittivity and Born charges with their ground state (12 atoms, 36 k-points): 18 min on 16 vCPUs (Intel Xeon).", "r²SCAN DFPT permittivity and Born charges with their ground state (12 atoms, 36 k-points): 8.5 min on 4 vCPUs (Intel Xeon).", "r²SCAN DFPT permittivity and Born charges with their ground state (12 atoms, 5×5×5 k-mesh, further k-points of its own for the field's response): 23 s on 16 vCPUs (AMD EPYC).", "HSE06 DFPT permittivity and Born charges with their ground state (12 atoms, 147 k-points, further k-points of its own for the field's response): 3.4 min on 32 vCPUs (Intel Xeon).", "Together these used 7.5 vCPU-hours."]}}